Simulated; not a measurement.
{"material": "A free film of tetragonal (P4₂/nmc) HfO2 with (110) faces, 7 layers of cations thick, at its crystal's own lattice, bare", "series": ["A free film of tetragonal (P4₂/nmc) HfO2 with (110) faces, at its crystal's own lattice, bare. What changes is the thickness.", "A free film of HfO2 with faces that come from the fluorite cube's {100}, 7 layers of cations thick, at its crystal's own lattice, bare. What changes is the phase and its face.", "A free film of a compound in the phase tetragonal (P4₂/nmc) with (110) faces, 7 layers of cations thick, at its crystal's own lattice, bare. What changes is the compound."], "method": "Plane-wave PAW DFT in VASP 6.6.1, with static nuclei and a 600 eV cutoff, on a neutral periodic film of Hf14O28 with 14 Å of vacuum and a dipole correction. It was cut from the crystal's r²SCAN+rVV10 structure (indexed on a cell of 3.565, 3.565 and 5.157 Å at 90.0°, 90.0° and 90.0°), with a face of 5.042 × 5.157 Å at 90.0°. Energies are on a 2×2 k-mesh that is shifted off Γ. Levels are on a 2×2 one with Γ, which can miss a band's edge, and so are HSE06's energies, as differences from r²SCAN+rVV10's. One-shot HSE06 is HSE06's energy and levels on r²SCAN+rVV10's orbitals, without self-consistency. There is no vibrational energy, substrate or electrode. The learned potential PET-MAD, with an electrostatic term of ours, relaxed 145 arrangements of a face on 1 cut between the layers of cations, with the inside held, and then 36 whole films. It also relaxed 22 starts made from the forms that like films take at another thickness or strain, in a smaller cell or in a like compound. With steps from PET-MAD, r²SCAN+rVV10 relaxed 9 structures, and this is the lowest that keeps the phase. The others ended -0.47, -0.53, -0.68, -0.82, -0.82, -1.07, -1.13 and -2.39 eV from it. No larger cell was searched, and no other phase unless this film or a like one fell into it. It was held to the symmetry that it was cut with. The other functionals' values are single points on that structure and on its crystal's. By our own marks, a film keeps its phase if at most a twentieth of its middle layers' bonds break, as few are new, and as vectors they lie within 0.3 Å of the crystal's on average, and keep 40% of the differences between their lengths. A bond that moves by over 1.2 Å counts as broken.", "known_errors": ["r²SCAN+rVV10's bare surface energies, as means over Wulff shapes, against 17 measured on oxides, nearly all by calorimetry on powders: 28% off on average (our mark is 25%), and 7 are too large in size; the changes between them are 79% off (mark 50%), and 37 of 49 go the right way. This missed our marks. The measurements disagree too: monoclinic ZrO2 has 3.45 J/m² by its heat of solution (Radha et al., 2009), and 1.93 by that of adsorbing water (Drazin and Castro, 2015).", "r²SCAN+rVV10's shifts of the outer atoms, against 18 from diffraction on TiO2, Al2O3, MgO and ZnO: 64% off on average (our mark is 40%), and 12 are too large in size; 16 of 18 have the right sign. This missed our marks.", "The crystals' ionisation energies in HSE06, one-shot or self-consistent, against 9 from photoemission on oxides and GaN: 7% off on average (our mark is 10%), and 3 are too large in size; the changes between them are 71% off (mark 50%), and 24 of 27 go the right way. This missed our marks.", "A search with twice the effort, from another seed, found a lower form, by over 0.02 J/m², in 0 of 40 bare films that keep their phase. The largest gain was 0.00 J/m², or 0% of their mean surface energy.", "The records give the forms so found, but a film with no such start may have missed as much.", "In PBEsol, Quantum ESPRESSO's energies for each area differ from VASP's by 1.1% on average, in 82 of our bare films.", "On average over the 348 of our bare HfO2 films that had both, one-shot HSE06 differs from self-consistent HSE06 by 0.3% in the energy for each area, +0.05 eV (+0.6%) in the ionisation energy and +0.13 eV (+2.5%) in the gap.", "Another code, our DFT code, with its own PAW files, puts the polar, antipolar and tetragonal crystals' r²SCAN+rVV10 energies over the monoclinic's within 2.1 meV per cation of VASP's, and within 3.5%."], "thickness_at_the_crystal's_density_nm": 1.76, "r²SCAN+rVV10_phase": "Of the 64 bonds that its middle has as cut, it has broken 0, and it has made 0 new. As vectors they lie 0.15 Å from the crystal's, and have 88% of the differences between their lengths. The coordination there is 6.6. So it keeps its phase, but only while its symmetry is held. Without its symmetry, the lowest film that was found lies 2.39 eV a cell (171 meV per cation) lower in r²SCAN+rVV10, at the same lattice. Of the 64 bonds that that one's middle has as cut, it has broken 8, and it has made 0 new. As vectors they lie 0.78 Å from the crystal's, and have -0% of the differences between their lengths. The coordination there is 6.6. So it has left its phase, as it was cut. Of the compound's crystals that we calculated, each turned and strained to fit, the nearest to its middle is monoclinic (P2₁/c), with the atoms a root-mean-square 0.10 Å off, and the next is non-polar orthorhombic (Pbcn), at 0.38 Å.", "energies": {"about": "The film's energy over that of its crystal, for the area of its two faces, so it's their mean.", "surface_energy_J_per_m2": {"r²SCAN+rVV10": 2.222, "r²SCAN": 1.933, "PBEsol": 1.863, "LDA": 2.201, "one-shot HSE06": 1.801, "HSE06": 1.798, "spread_as_percent_of_the_main_value": 19}, "the_compound's_usual_phase": "monoclinic (P2₁/c)", "the_film's_energy_over_that_phase's_crystal_meV_per_cation": {"r²SCAN+rVV10": 643.0, "r²SCAN": 595.8, "PBEsol": 566.8, "LDA": 624.9, "one-shot HSE06": 573.0, "HSE06": 571.5}, "its_own_crystal's_part_of_that_meV_per_cation": {"r²SCAN+rVV10": 127.8, "r²SCAN": 147.5, "PBEsol": 134.8, "LDA": 114.6, "one-shot HSE06": 155.5, "HSE06": 154.7}}, "r²SCAN+rVV10_stress": {"about": "The film's stress beyond its crystal's, as the mean of its two faces. It's positive where a face would shrink, and x is along the cell's first axis.", "surface_stress_N_per_m": {"xx": 4.48, "yy": 7.79, "xy": 6.66}}, "levels_eV": {"the_top's_vacuum_over_the_bottom's": {"r²SCAN+rVV10": 0.0, "r²SCAN": 0.0, "PBEsol": 0.0, "LDA": 0.0, "HSE06": 0.0}, "about_the_edges": "Against the vacuum beside each face. The film's own edges are its last filled and first empty levels, wherever in the film they lie. The crystal's edges are those of the bulk, placed by the mean potential at the middle layers' cations, so they leave out surface states and confinement.", "the_film's_own_edges": {"r²SCAN+rVV10": {"top": {"ionisation_energy": 7.52, "electron_affinity": 3.57}, "bottom": {"ionisation_energy": 7.52, "electron_affinity": 3.57}, "gap": 3.95}, "one-shot HSE06": {"top": {"ionisation_energy": 8.3, "electron_affinity": 3.07}, "bottom": {"ionisation_energy": 8.3, "electron_affinity": 3.07}, "gap": 5.22}, "HSE06": {"top": {"ionisation_energy": 8.25, "electron_affinity": 3.15}, "bottom": {"ionisation_energy": 8.25, "electron_affinity": 3.15}, "gap": 5.1}}, "the_crystal's_edges": {"r²SCAN+rVV10": {"top": {"ionisation_energy": 8.32, "electron_affinity": 3.15}, "bottom": {"ionisation_energy": 8.32, "electron_affinity": 3.15}, "gap": 5.17}, "one-shot HSE06": {"top": {"ionisation_energy": 9.04, "electron_affinity": 2.69}, "bottom": {"ionisation_energy": 9.04, "electron_affinity": 2.69}, "gap": 6.34}, "HSE06": {"top": {"ionisation_energy": 9.06, "electron_affinity": 2.82}, "bottom": {"ionisation_energy": 9.06, "electron_affinity": 2.82}, "gap": 6.24}}}, "r²SCAN+rVV10_structure": {"about": "Coordinations are Hoppe's effective ones, with their weighted bond lengths. An anion's charge is Bader's, with its hydrogens'. A face's anions are those down to 1.2 Å under its outer layer of cations.", "space_group_within_0.05_A": "P2/c", "its_cut_leaves_two_like_faces": true, "the_crystal": {"coordination": 6.8, "bond_A": 2.143, "bader_charge_e": 2.67, "anions": ["8 O on 4 cations at 2.21 Å, -1.33 e"]}, "layers_of_cations_from_the_top": {"coordination": [4.9, 6.3, 6.6, 6.6, 6.6, 6.3, 4.9], "bond_A": [2.068, 2.136, 2.146, 2.14, 2.146, 2.136, 2.068], "bader_charge_e": [2.59, 2.67, 2.67, 2.66, 2.67, 2.67, 2.59]}, "spacings_between_them_A": [2.587, 2.554, 2.536, 2.536, 2.554, 2.587], "their_changes_from_the_crystal's_percent": [2.6, 1.3, 0.6, 0.6, 1.3, 2.6], "each_face's_anions_and_any_foreign_ones_inside": {"top": ["2 O on 2 cations at 2.03 Å, -1.26 e", "2 O on 4 cations at 2.24 Å, -1.33 e"], "bottom": ["2 O on 2 cations at 2.03 Å, -1.26 e", "2 O on 4 cations at 2.24 Å, -1.33 e"]}, "cell_A": [[5.042, 0.0, 0.0], [0.0, 5.157, 0.0], [0.0, 0.0, 31.2]], "fractional_positions": {"O": "0.2501 0.7472 0.7761; 0.7499 0.2528 0.7761; 0.7481 0.7585 0.7158; 0.2519 0.2415 0.7158; 0.7585 0.2618 0.6947; 0.2415 0.7382 0.6947; 0.2420 0.2830 0.6289; 0.7580 0.7170 0.6289; 0.2428 0.7889 0.6156; 0.7572 0.2111 0.6156; 0.7548 0.7934 0.5430; 0.2452 0.2066 0.5430; 0.7535 0.3061 0.5383; 0.2465 0.6939 0.5383; 0.2535 0.8061 0.4617; 0.7465 0.1939 0.4617; 0.2548 0.2934 0.4570; 0.7452 0.7066 0.4570; 0.7428 0.2889 0.3844; 0.2572 0.7111 0.3844; 0.7420 0.7830 0.3711; 0.2580 0.2170 0.3711; 0.2585 0.7618 0.3053; 0.7415 0.2382 0.3053; 0.2481 0.2585 0.2842; 0.7519 0.7415 0.2842; 0.2499 0.7528 0.2239; 0.7501 0.2472 0.2239", "Hf": "0.5000 0.0000 0.7472; 0.0000 0.5000 0.7448; 0.5000 0.5000 0.6645; 0.0000 0.0000 0.6618; 0.0000 0.5000 0.5823; 0.5000 0.0000 0.5803; 0.0000 0.0000 0.5018; 0.5000 0.5000 0.4982; 0.0000 0.5000 0.4197; 0.5000 0.0000 0.4177; 0.5000 0.5000 0.3382; 0.0000 0.0000 0.3355; 0.5000 0.0000 0.2552; 0.0000 0.5000 0.2528"}}, "run_times": ["a crystal's r²SCAN+rVV10 relaxation in VASP, with steps from PET-MAD, 6 runs (12 atoms): 264 to 519 s each on 8 vCPUs (AMD EPYC).", "a search of the faces with the learned potential PET-MAD, 2 runs (42 atoms): 288 to 518 s each on 16 vCPUs (Intel Xeon).", "a film's r²SCAN+rVV10 relaxation in VASP, with steps from PET-MAD, 16 runs (42 atoms): 569 to 2,217 s each on 16 vCPUs (AMD EPYC, Intel Xeon).", "relaxations with the learned potential PET-MAD, 3 runs (42 atoms): 64 to 152 s each on 8 vCPUs (AMD EPYC, Intel Xeon).", "a film's single points in VASP, in r²SCAN+rVV10, r²SCAN, PBEsol and the LDA, with Bader's charges by critic2 (42 atoms): 829 s on 16 vCPUs (AMD EPYC).", "a film's one-shot HSE06 single point in VASP, after one in r²SCAN+rVV10 (42 atoms): 345 s on 16 vCPUs (Intel Xeon).", "a film's HSE06 single point in VASP, after one in r²SCAN+rVV10 (42 atoms): 3,186 s on 32 vCPUs (AMD EPYC).", "a crystal's single points in VASP, in r²SCAN+rVV10, r²SCAN, PBEsol and the LDA, with Bader's charges by critic2, 2 runs (12 atoms): 212 to 288 s each on 8 vCPUs (AMD EPYC).", "a crystal's one-shot HSE06 single point in VASP, after one in r²SCAN+rVV10, 3 runs (12 atoms): 132 to 157 s each on 8 vCPUs (AMD EPYC).", "a crystal's HSE06 single point in VASP, after one in r²SCAN+rVV10 (12 atoms): 391 s on 16 vCPUs (Intel Xeon).", "a crystal's HSE06 single point in VASP, after one in r²SCAN+rVV10, 2 runs (12 atoms): 583 to 947 s each on 32 vCPUs (AMD EPYC).", "a crystal's r²SCAN+rVV10 relaxation in VASP, with steps from PET-MAD, 3 runs (12 to 24 atoms): 415 to 482 s each on 16 vCPUs (AMD EPYC).", "a crystal's single points in VASP, in r²SCAN+rVV10, r²SCAN, PBEsol and the LDA, with Bader's charges by critic2 (12 atoms): 176 s on 16 vCPUs (AMD EPYC)."]}